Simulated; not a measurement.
{"formula": "Bi2Se3", "space_group": "R-3m", "property": "sound speeds, the Debye temperature, and rough estimates of the thermal conductivity", "method": {"name": "Christoffel's equation for sound, starting from the crystal as relaxed in PBE", "program": "dft", "run_in": "PBE", "by_quantity": ["Debye temperature, longitudinal speed of sound, transverse speed of sound: PBE, from the elastic constants"], "in_general": "The elastic constants, from strained cells in the ground state's own method, give the speeds and the Debye temperature. Cahill's model gives the conductivity of a glass, and Slack's formula a rough one for the crystal, with no scattering calculated and the anharmonicity guessed from Poisson's ratio. In our test on 51 measured crystals, with r²SCAN's elastic constants, Slack's was typically off by a factor of 2.6, either way. The ground state's own program gives the stresses. Our own scripts fit the elastic constants to them, and apply the published formulas.", "caveats": ["PBE has no long-range dispersion forces, so any speed that rests on contacts between neutral layers, chains or molecules is unsure."]}, "notes": ["PBE has no long-range dispersion forces, so any speed that rests on contacts between neutral layers, chains or molecules is unsure."], "values": {"longitudinal_sound_speed_of_a_polycrystal_in_km/s": 1.77, "shear_sound_speed_of_a_polycrystal_in_km/s": 1.06, "Debye_mean_of_the_sound_speeds_in_km/s": 0.74, "highest_sound_speed_in_any_direction_in_km/s": 3.05, "lowest_sound_speed_in_any_direction_in_km/s": 0.47, "acoustic_impedance_of_a_polycrystal_in_MRayl": 12.0, "Debye_temperature_from_the_elastic_constants_in_K": 69, "least_lattice_thermal_conductivity_at_300_K_by_Cahill's_model_in_W/(m_K)": 0.21, "lattice_thermal_conductivity_at_300_K_by_Slack's_formula_in_W/(m_K)": 0.3}, "structure": {"cell": {"a": 4.189, "c": 31.696}, "sites": [["Bi", "6c", 0, 0, 0.3949], ["Se", "3a", 0, 0, 0], ["Se", "6c", 0, 0, 0.2225]], "relaxed_in": "PBE", "starting_structure": "a measured one from the Crystallography Open Database"}, "notes_on_the_results": {"notes": ["Sound, from the elastic constants by the DFT code's PBE: in a polycrystal 1.77 km/s lengthwise and 1.06 in shear, from a bulk modulus of 11.2 GPa, a shear modulus of 7.6 GPa and a density of 6.77 g/cm³. Its acoustic impedance is 12.0 MRayl.", "The three waves' speeds in km/s are 3.05, 1.86 and 0.47 along a; 0.71, 0.48 and 0.48 along c. Over all directions they range from 0.47 to 3.05.", "Debye temperature: 69 K, from a mean speed of 0.74 km/s, which is over the single crystal's directions and weights the slowest waves most.", "Cahill's model gives 0.21 W/(m K) at 300 K for the conductivity that its lattice would have as a glass, which is roughly the least that it could have.", "Slack's formula gives 0.27 W/(m K) at 300 K, for 5 atoms in the primitive cell and a Grüneisen parameter of 1.38, which is only guessed from Poisson's ratio, 0.22. No scattering of phonons was calculated."]}, "run_times": {"this_calculation": ["PBE relaxation in a fixed cell for the elastic constants, 4 runs (5 atoms, 432 k-points): from 10 s (5 steps) to 39 s (4 steps) on 16 vCPUs, summing to 94 s.", "PBE relaxation in a fixed cell for the elastic constants (5 atoms, 432 k-points, 3 steps): 21 s on 4 vCPUs (Intel Xeon).", "PBE single point for the elastic constants (5 atoms, 432 k-points): 4 s on 4 vCPUs (Intel Xeon).", "Together these used 27 vCPU-minutes."]}}